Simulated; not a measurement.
{"formula": "Mg2CoSn2", "space_group": "C2/c", "property": "altermagnetism and spin splitting", "method": {"name": "r²SCAN", "program": "dft", "known_error": "Its classing of a given order agreed with a second analysis for all 137 antiferromagnets in our tests, so it is as sure as the calculated order and structure."}, "notes": ["These values belong to the calculated collinear order, which may well not be the real one, and another order would have others.", "In the calculated order, spins are opposed in all of the Co–Co pairs at 4.32 Å and in none at 6.08 Å. The real crystal's pattern can be another.", "The values leave out spin–orbit coupling.", "The remaining notes are on the crystal's structure and ground state.", "r²SCAN puts the magnetic metals Cr, Fe and Co too low in energy beside many of their compounds, so one that has been made can seem unstable, most of all where that element is among its competing phases. r²SCAN puts grey tin, the reference for Sn, about 0.1 eV per atom too far below white tin, the metal (against the real difference in Mehl et al., arXiv:2010.07168). So a metal's formation energy can be about 0.1 eV too high for each Sn atom, as our fit to measured intermetallics also finds, with a wide scatter. That changes its energy above the hull only where elemental Sn is a competing phase.", "r²SCAN can give a metal moments that are too large, or that the real one lacks, and can choose the wrong order."], "structure": {"cell": {"a": 6.078, "b": 6.139, "c": 11.818, "beta": 99.2}, "sites": [["Mg", "8f", 0.2119, 0.0661, 0.1026], ["Co", "4e", 0, 0.3189, 0.25], ["Sn", "8f", 0.2311, 0.4448, 0.6409]], "relaxed_in": "r²SCAN", "starting_structure": "a calculated one from the Alexandria database"}, "values": {"is_altermagnet": false, "largest_spin_moment_within_a_sphere_μB": 1.01}, "ground_state": {"method": "r²SCAN", "program": "dft", "energy_above_hull_meV_per_atom": 149, "magnetic_order": "antiferromagnetic"}, "notes_on_the_results": {"notes": ["It isn't an altermagnet, since a translation takes one spin's atoms to the other's, which makes the two spins' bands the same at every k-point. None of the orders that were searched is one.", "The remaining notes are on the crystal's structure and ground state.", "The crystal's relaxation began in space group I4_1/amd with 10 atoms in the primitive cell, and didn't keep that symmetry."]}}